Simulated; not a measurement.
{"material": "A free film of rock salt (Fm-3m) MgO with (100) faces, 8 layers of cations thick, in a 2×2 cell, at its crystal's own lattice, with 2 × (O replaced by NH) on each face of the cell", "series": ["A free film of rock salt (Fm-3m) MgO with (100) faces, 8 layers of cations thick, in a 2×2 cell, at its crystal's own lattice, with both faces ended alike. What changes is the ending."], "method": "Plane-wave PAW DFT in VASP 6.6.1, with static nuclei and a 600 eV cutoff, on a neutral periodic film of Mg32O28N4H4 with 14 Å of vacuum and a dipole correction. It was cut from the crystal's r²SCAN+rVV10 structure (indexed on a cell of 4.187, 4.187 and 4.187 Å at 90.0°, 90.0° and 90.0°), with a face of 5.921 × 5.921 Å at 90.0°. Energies are on a 2×2 k-mesh that is shifted off Γ. Levels are on a 3×3 one with Γ, which can miss a band's edge, and so are HSE06's energies, as differences from r²SCAN+rVV10's. One-shot HSE06 is HSE06's energy and levels on r²SCAN+rVV10's orbitals, without self-consistency. There is no vibrational energy, substrate or electrode. The learned potential PET-MAD, with an electrostatic term of ours, relaxed 519 arrangements of a face on 1 cut of the crystal, with the inside held, and then 33 whole films. With its steps, r²SCAN+rVV10 relaxed 3 structures, and this is the lowest that keeps the phase. The others ended +0.06 and +0.12 eV from it. No larger cell was searched, and no other phase unless the film fell into it. Its cations were cut only as they can be in the face's smallest cell. Every atom was free, with no symmetry. The other functionals' values are single points on that structure and on its crystal's. By our own marks, a film keeps its phase if at most a twentieth of its middle layers' bonds break, as few are new, and as vectors they lie within 0.35 Å of the crystal's on average. A bond that moves by over 1.2 Å counts as broken.", "known_errors": ["We have no measured energy for this sort of ending.", "The crystals' ionisation energies in HSE06, one-shot or self-consistent, against 9 from photoemission on oxides and GaN: 7% off on average (our mark is 10%), and 3 are too large in size; the changes between them are 71% off (mark 50%), and 24 of 27 go the right way. This missed our marks.", "A search with twice the effort, from another seed, found a lower form, by over 0.02 J/m², in 3 of 34 films with an ending or moved ions that keep their phase. The largest gain was 0.09 J/m², or 8% of their mean surface energy.", "The records give the forms so found, but a film with no such start may have missed as much.", "With hydrogen on the faces, the levels depend on which of several nearly tied arrangements is lowest. In 33 of our first 94 watered films with several forms, those within 0.1 eV of each other differed by over 0.5 eV in the vacuum's step, and by up to 1.9 eV, or 30% of an ionisation energy.", "In PBEsol, Quantum ESPRESSO's energies for each area differ from VASP's by 1.1% on average, in 82 of our bare films.", "On average over the 12 of our bare MgO films that had both, one-shot HSE06 differs from self-consistent HSE06 by 0.3% in the energy for each area, +0.18 eV (+3.1%) in the ionisation energy and +0.05 eV (+1.3%) in the gap."], "thickness_at_the_crystal's_density_nm": 1.67, "r²SCAN+rVV10_phase": "Of the 144 bonds that its middle has as cut, it has broken 0, and it has made 0 new. As vectors they lie 0.00 Å from the crystal's. The coordination there is 6.0. So it keeps its phase.", "energies": {"about": "The film's energy over that of its crystal and the gases, for the area of its two faces, so it's their mean. The cell takes up 4 NH3 and gives off 4 H2O, as free molecules at 0 K.", "surface_energy_J_per_m2": {"r²SCAN+rVV10": 2.897, "r²SCAN": 2.736, "PBEsol": 2.501, "LDA": 2.678, "one-shot HSE06": 2.53, "spread_as_percent_of_the_main_value": 14}, "the_compound's_usual_phase": "rock salt (Fm-3m)", "the_film's_energy_over_that_phase's_crystal_and_the_gases_meV_per_cation": {"r²SCAN+rVV10": 396.2, "r²SCAN": 374.2, "PBEsol": 342.1, "LDA": 366.3, "one-shot HSE06": 346.1}, "coverage": "5.70 × (O replaced by NH) per nm²", "energy_of_the_change_from_the_bare_film_eV": {"for": "each (O replaced by NH)", "r²SCAN+rVV10": 1.765, "r²SCAN": 1.793, "PBEsol": 1.642, "LDA": 1.624, "one-shot HSE06": 1.696, "methods_agree_on_the_sign": "yes"}}, "r²SCAN+rVV10_stress": {"about": "The film's stress beyond its crystal's, as the mean of its two faces. It's positive where a face would shrink, and x is along the cell's first axis.", "surface_stress_N_per_m": {"xx": 0.24, "yy": 0.24, "xy": 0.0}}, "levels_eV": {"the_top's_vacuum_over_the_bottom's": {"r²SCAN+rVV10": 0.0, "r²SCAN": 0.0, "PBEsol": 0.0, "LDA": 0.0}, "about_the_edges": "Against the vacuum beside each face. The film's own edges are its last filled and first empty levels, wherever in the film they lie. The crystal's edges are those of the bulk, placed by the mean potential at the middle layers' cations, so they leave out surface states and confinement.", "the_film's_own_edges": {"r²SCAN+rVV10": {"top": {"ionisation_energy": 4.28, "electron_affinity": 1.03}, "bottom": {"ionisation_energy": 4.28, "electron_affinity": 1.04}, "gap": 3.24}, "one-shot HSE06": {"top": {"ionisation_energy": 4.99, "electron_affinity": 1.0}, "bottom": {"ionisation_energy": 4.99, "electron_affinity": 1.0}, "gap": 3.99}}, "the_crystal's_edges": {"r²SCAN+rVV10": {"top": {"ionisation_energy": 5.2, "electron_affinity": -0.54}, "bottom": {"ionisation_energy": 5.2, "electron_affinity": -0.54}, "gap": 5.75}, "one-shot HSE06": {"top": {"ionisation_energy": 5.98, "electron_affinity": -0.62}, "bottom": {"ionisation_energy": 5.98, "electron_affinity": -0.61}, "gap": 6.6}}, "change_in_the_crystal's_ionisation_energy_from_the_bare_film_as_the_faces'_mean": {"r²SCAN+rVV10": -0.26, "one-shot HSE06": -0.26, "methods_agree_on_the_sign": "yes"}}, "r²SCAN+rVV10_structure": {"about": "Coordinations are Hoppe's effective ones, with their weighted bond lengths. An anion's charge is Bader's, with its hydrogens'. A face's anions are those down to 1.2 Å under its outer layer of cations.", "space_group_within_0.05_A": "Pmma", "its_cut_leaves_two_like_faces": true, "the_crystal": {"coordination": 6.0, "bond_A": 2.093, "bader_charge_e": 1.67, "anions": ["4 O on 6 cations at 2.09 Å, -1.67 e"]}, "layers_of_cations_from_the_top": {"coordination": [5.0, 5.9, 6.0, 6.0, 6.0, 6.0, 5.9, 5.0], "bond_A": [2.099, 2.101, 2.093, 2.093, 2.093, 2.093, 2.101, 2.099], "bader_charge_e": [1.65, 1.67, 1.67, 1.67, 1.67, 1.67, 1.67, 1.65]}, "spacings_between_them_A": [2.074, 2.1, 2.09, 2.094, 2.09, 2.1, 2.074], "their_changes_from_the_crystal's_percent": [-0.9, 0.3, -0.1, 0.0, -0.1, 0.3, -0.9], "each_face's_anions_and_any_foreign_ones_inside": {"top": ["2 NH on 5 cations at 2.16 Å, -1.62 e", "2 O on 5 cations at 2.08 Å, -1.68 e"], "bottom": ["2 NH on 5 cations at 2.16 Å, -1.62 e", "2 O on 5 cations at 2.08 Å, -1.68 e"]}, "cell_A": [[5.921, 0.0, 0.0], [0.0, 5.921, 0.0], [0.0, 0.0, 31.2]], "fractional_positions": {"H": "0.2500 0.7505 0.7759; 0.7500 0.2505 0.7759; 0.0004 0.0004 0.2241; 0.5004 0.5004 0.2241", "N": "0.2500 0.7504 0.7429; 0.7500 0.2504 0.7429; 0.0003 0.0003 0.2571; 0.5003 0.5003 0.2571", "Mg": "0.5000 0.5004 0.7344; 0.0000 0.0004 0.7344; 0.0000 0.5004 0.7344; 0.5000 0.0004 0.7344; 0.7500 0.7504 0.6682; 0.2500 0.2504 0.6682; 0.7500 0.2504 0.6675; 0.2500 0.7504 0.6675; 0.5000 0.5004 0.6006; 0.0000 0.0004 0.6006; 0.5000 0.0004 0.6006; 0.0000 0.5004 0.6006; 0.2501 0.2503 0.5336; 0.7501 0.7503 0.5336; 0.2501 0.7503 0.5335; 0.7501 0.2503 0.5335; 0.0002 0.0003 0.4665; 0.5002 0.5003 0.4665; 0.0002 0.5003 0.4664; 0.5002 0.0003 0.4664; 0.7503 0.7503 0.3995; 0.2503 0.2503 0.3995; 0.7503 0.2503 0.3994; 0.2503 0.7503 0.3994; 0.5003 0.5002 0.3325; 0.0003 0.0002 0.3325; 0.5003 0.0002 0.3318; 0.0003 0.5002 0.3318; 0.7503 0.7503 0.2656; 0.2503 0.2503 0.2656; 0.2503 0.7503 0.2656; 0.7503 0.2503 0.2656", "O": "0.2500 0.2504 0.7339; 0.7500 0.7504 0.7339; 0.0000 0.0004 0.6675; 0.5000 0.5004 0.6675; 0.0000 0.5004 0.6675; 0.5000 0.0004 0.6675; 0.7500 0.2503 0.6007; 0.2500 0.7503 0.6007; 0.7500 0.7503 0.6006; 0.2500 0.2503 0.6006; 0.5001 0.0003 0.5335; 0.0001 0.5003 0.5335; 0.5001 0.5003 0.5335; 0.0001 0.0003 0.5335; 0.2502 0.7503 0.4665; 0.7502 0.2503 0.4665; 0.2502 0.2503 0.4665; 0.7502 0.7503 0.4665; 0.0003 0.5003 0.3994; 0.5003 0.0003 0.3994; 0.0003 0.0003 0.3993; 0.5003 0.5003 0.3993; 0.7503 0.7502 0.3325; 0.2503 0.2502 0.3325; 0.7503 0.2502 0.3325; 0.2503 0.7502 0.3325; 0.0003 0.5003 0.2661; 0.5003 0.0003 0.2661"}}, "run_times": ["a crystal's r²SCAN+rVV10 relaxation in VASP, with steps from PET-MAD (2 atoms): 89 s on 8 vCPUs (AMD EPYC).", "a search of the faces with the learned potential PET-MAD, 5 runs (16 to 68 atoms): 85 to 204 s each on 16 vCPUs (AMD EPYC, Intel Xeon).", "a film's r²SCAN+rVV10 relaxation in VASP, with steps from PET-MAD (16 atoms): 178 s on 16 vCPUs (AMD EPYC).", "a film's r²SCAN+rVV10 relaxation in VASP, with steps from PET-MAD, 3 runs (68 atoms): 414 to 583 s each on 32 vCPUs (AMD EPYC).", "relaxations with the learned potential PET-MAD (68 atoms): 22 s on 8 vCPUs (Intel Xeon).", "a film's single points in VASP, in r²SCAN+rVV10, r²SCAN, PBEsol and the LDA, with Bader's charges by critic2 (68 atoms): 881 s on 32 vCPUs (Intel Xeon).", "a film's one-shot HSE06 single point in VASP, after one in r²SCAN+rVV10 (68 atoms): 565 s on 32 vCPUs (Intel Xeon).", "a crystal's single points in VASP, in r²SCAN+rVV10, r²SCAN, PBEsol and the LDA, with Bader's charges by critic2, 3 runs (2 to 8 atoms): 55 to 168 s each on 8 vCPUs (AMD EPYC).", "a crystal's one-shot HSE06 single point in VASP, after one in r²SCAN+rVV10, 3 runs (2 to 8 atoms): 62 to 173 s each on 8 vCPUs (AMD EPYC).", "a film's single points in VASP, in r²SCAN+rVV10, r²SCAN, PBEsol and the LDA, with Bader's charges by critic2 (16 atoms): 164 s on 16 vCPUs (AMD EPYC).", "a film's one-shot HSE06 single point in VASP, after one in r²SCAN+rVV10 (16 atoms): 203 s on 16 vCPUs (AMD EPYC).", "a molecule's r²SCAN+rVV10 relaxation in VASP, and its single points in the other functionals, 2 runs (3 to 4 atoms): 344 to 457 s each on 16 vCPUs (AMD EPYC, Intel Xeon)."]}